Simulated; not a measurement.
{"formula": "Ag3PbBr2F6", "space_group": "C2/m", "property": "plasma frequency and Fermi velocity", "method": {"name": "r²SCAN", "program": "The DFT code and BoltzTraP2 26.3.1", "known_error": "In our tests on 28 metals, its plasma frequencies missed the measured ones by 13% in the median and were mostly too high, most of all in the magnets Fe and FeSn, at 1.7 and 2.6 times the measured."}, "notes": ["BoltzTraP2 interpolated the bands from 688 irreducible k-points. The sums over the Fermi surface are at 300 K, without spin–orbit coupling. The plasma frequency is Drude's, unscreened. All electrons are taken to have one mean free path λ, which isn't calculated. Correlations that make electrons heavier are left out.", "These are the figures of the magnetic order that is given, and can change much with that order.", "The remaining notes are on the crystal's structure and ground state.", "Without a U, r²SCAN can turn an insulating oxide or halide with moments into a metal.", "r²SCAN can give a metal moments that are too large, or that the real one lacks, and can choose the wrong order."], "values": {"plasma_frequency_eV": 1.25, "rms_fermi_velocity_1e5_m_per_s": 1.77, "resistivity_times_mean_free_path_1e-16_ohm_m2": 58.1, "lowest_plasma_frequency_eV": 0.85, "highest_plasma_frequency_eV": 1.61, "resistivity_times_mean_free_path_along_best_axis_1e-16_ohm_m2": 37.9, "resistivity_times_mean_free_path_along_worst_axis_1e-16_ohm_m2": 110, "spin_polarisation_of_current_percent": -58}, "structure": {"cell": {"a": 13.27, "b": 6.758, "c": 4.954, "beta": 92.18}, "sites": [["Ag", "2a", 0, 0, 0], ["Ag", "4f", 0.25, 0.25, 0.5], ["Pb", "2d", 0, 0.5, 0.5], ["Br", "4i", 0.1856, 0, 0.8487], ["F", "4i", 0.3612, 0, 0.2893], ["F", "8j", 0.063, 0.2745, 0.2691]], "relaxed_in": "r²SCAN", "starting_structure": "a calculated one from the Alexandria database"}, "ground_state": {"method": "r²SCAN", "program": "dft", "energy_above_hull_meV_per_atom": 24, "magnetic_order": "ferromagnetic"}, "notes_on_the_results": {"notes": ["The plasma frequency is 1.61 eV at 23° from [10−1], 1.19 along b and 0.85 at 26° from [101], with a root mean square of 1.25.", "The resistivity times λ is 37.9 × 10⁻¹⁶ Ω m² at 25° from [10−1], 61.9 along b and 110 at 24° from [101], with a harmonic mean of 58.1.", "The mean plasma frequency is 0.57 eV for the majority spin and 1.12 eV for the minority spin, which add in squares. In these sums the two spins have 0.09 and 0.27 states per eV and atom, with root-mean-square velocities of 1.65 and 1.80 × 10⁵ m/s. With one relaxation time, the current's spin polarisation is 58%, in favour of the minority spin.", "The remaining notes are on the crystal's structure and ground state.", "The ground state's Fermi level lies about 0.5 eV below a gap of about 0.7 eV, with 1 hole between them for every 12 atoms."]}, "run_times": {"this_property": ["r²SCAN single point with band energies, 6 runs (12 atoms, 480 k-points, spin-polarised): from 27 s (bands at 268 k-points) to 1.7 min (bands at 320 k-points) on 16 vCPUs, summing to 5.3 min.", "BoltzTraP2, band interpolation and Boltzmann transport, 3 runs (12 atoms, 6 bands): from 4 s (101 irreducible k-points) to 4 s (688 irreducible k-points) on 4 vCPUs (AMD EPYC), summing to 12 s.", "Together these used 85 vCPU-minutes."]}}